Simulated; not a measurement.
{"material": "P4₂/mnm TaO₂(100) on I4₁md NbAs(001)", "family": "joints between two conductors", "design": {"substrate": "NbAs", "film": "TaO2", "fit": 1}, "method": "One abrupt interface between two stoichiometric slabs in vacuum, at 0 K, with the film strained to the substrate. Indices are on the axes of each space group's standard setting. Each crystal was relaxed beforehand in r²SCAN+rVV10 in VASP. The learned potential PET-MAD ranked its faces and endings, and with D3 chose the arrangement, and but for magnetic metals and some other magnets set the film's thinning and inner displacements and each slab's far face, which DFT holds as they are. On earlier builds of our DFT code (PAW, 480 eV, dipole correction), r²SCAN+rVV10 first relaxed up to 6 Å on each side of the interface, and the same atoms of each slab alone, for up to three pairs of endings. The reported pair is the one that then had the highest work of separation less the cost of its two cuts, which is the potential's less what the bare slabs gain in DFT. The (001) of NbAs is cut with its metal outermost. Wherever its bare slab's outer plane isn't yet wholly of As, the method starts that slab again with its outer bilayer slid and turned over, so that each Nb lies over an atom of As in the next bilayer, and each As over one of Nb. The film is then joined to the substrate again. PET-MAD, with D3, tries 48 placings of the two relaxed slabs as rigid bodies, and r²SCAN+rVV10 relaxes the best. That cell ends 0.50 J/m² above the first, so the first is reported. In the reported joined cell, NbAs's outer plane is still wholly of Nb. The other bare slab is the search's own, and may not be its lowest.", "check_against_measurements": {"summary": "The works were compared with published values for 30 pairs. The 6 pairs of solid elements, whose values rest on estimated surface energies, were 0.27 J/m² off (root mean square), but the 24 of a metal on a carbide, nitride or boride, mostly measured as liquid drops and then raised by 28% (the median by which the solid metals' calculated surface energies exceed their liquids' measured surface tensions), were 1.3 J/m² too high on average, and their differences hardly beat predicting none (1.15 against 1.26 J/m²). The work functions of 41 faces, nearly all of elements, were 0.31 eV off, and 0.11 eV too low on average. Works between other compounds, and the distance, are unchecked. About a fifth of the library was added after this comparison: most of its magnets, ordered alloys and semimetals, every crystal of over 24 atoms, and those with Pr, Nd or a noble gas.", "properties": {"work of separation": {"bar": "missed, with an error in a change of 1.18 J/m², against a bar of 0.45 and 1.44 for predicting no change", "least_change_taken_as_resolved": "1.45 J/m²"}, "contact potential": {"bar": "missed, with an error in a change of 0.41 eV, against a bar of 0.30 and 0.82 for predicting no change", "least_change_taken_as_resolved": "0.45 eV"}}}, "warnings": ["Nothing tests how far the two crystals would react in time, or whether this interface could be grown. Other faces, endings or oxygen contents can give very different values."], "caution": "Some of these results are doubtful; see the notes after them.", "substrate": {"formula": "NbAs", "space_group": "I4_1md", "lattice_lengths_A": [3.454, 3.454, 11.718], "face": "(001)", "cells_in_the_ending": 1, "outer_planes_before_relaxing": "Nb, As at 1.0 Å, Nb at 2.9 Å", "on_the_relaxed_bare_face": "each element's outermost atom lies at a depth of 0.0 Å for As and 1.0 Å for Nb", "bare_work_function_eV": 4.45}, "film": {"formula": "TaO2", "space_group": "P4_2/mnm", "lattice_lengths_A": [4.948, 4.948, 2.853], "face": "(100)", "cells_in_the_ending": 1, "outer_planes_before_relaxing": "O, Ta at 1.1 Å, O at 2.1 Å, O at 2.5 Å", "on_the_relaxed_bare_face": "each element's outermost atom lies at a depth of 0.0 Å for O and 1.4 Å for Ta", "note": "The lattice lengths are the unstrained crystal's, and the bare levels the strained film's.", "bare_work_function_eV": 4.68}, "fit": "5 cells of TaO₂(100) on 6 of NbAs(001), with [01-2] along [2-10], in 71.6 Å² and 123 atoms; the film is strained by +2.6% and −1.2% in the plane and −1.1% along its normal", "values": {"work_of_separation_J_per_m2": 0.78, "shortest_distance_across_A": 2.09, "contact_potential_eV": 0.23}, "standard_errors": {}, "definitions": {"work_of_separation_J_per_m2": "The energy to part the interface into two relaxed slabs, with the film still strained.", "shortest_distance_across_A": "The shortest distance between an atom of the substrate and one of the film.", "contact_potential_eV": "The film's work function less the substrate's, on the bare faces that join."}, "search": ["the learned potential PET-MAD, with D3's dispersion, relaxed 32 placings, and has a work of separation of 2.58 J/m² for this one, against its own bare slabs", "NbAs ends, before relaxing and in one cell of its face, in Nb, As at 1.0 Å, Nb at 2.9 Å", "TaO₂ ends, before relaxing and in one cell of its face, in O, Ta at 1.1 Å, O at 2.1 Å, O at 2.5 Å"], "other_endings": [], "bonding": "shortest distance across 2.09 Å (O–Nb, the film's atom first); contacts within 1.17 times their covalent radii and 0.7 Å of both atoms' shortest: O–Nb 11.2 per nm² at 2.09–2.53 Å, Ta–Nb 5.6 per nm² at 2.72–2.94 Å, Ta–As 1.4 per nm² at 3.35 Å", "structure": {"cell_A": [[3.454, 6.907, 0.0], [-6.907, 6.907, 0.0], [0.0, 0.0, 38.4]], "symbols": "As Nb As Nb As Nb As Nb As Nb As Nb As Nb As Nb As Nb As Nb As Nb As Nb As Nb As Nb As Nb As Nb As Nb As Nb As Nb As Nb As Nb As Nb As Nb As Nb O Ta O O Ta O O Ta O O Ta O O Ta O O Ta O O Ta O O Ta O O Ta O O Ta O O Ta O O Ta O O Ta O O Ta O O Ta O O Ta O O Ta O O Ta O O Ta O O Ta O O Ta O O Ta O O Ta O O Ta O O Ta O", "substrate_atoms": 48, "positions_from_the_learned_potential_A": [[-1.73, 5.17, 7.65], [0.0, 10.35, 8.58], [-3.45, 5.17, 10.57], [-1.73, 3.45, 11.55], [0.01, 10.35, 13.49], [-1.73, 5.19, 14.45], [-1.68, 6.84, 16.42], [-0.09, 5.08, 17.46], [-1.73, 8.63, 7.65], [-3.45, 6.9, 8.58], [-3.45, 8.63, 10.57], [-1.73, 6.9, 11.55], [-3.45, 6.92, 13.5], [-1.7, 8.61, 14.45], [-1.61, 10.35, 16.31], [0.08, 8.75, 17.5], [-1.73, 12.08, 7.65], [-3.45, 10.35, 8.58], [-3.45, 12.08, 10.57], [-1.73, 10.36, 11.55], [-3.45, 10.37, 13.51], [-5.17, 5.2, 14.45], [-5.18, 6.98, 16.44], [-3.52, 5.22, 17.48], [-5.18, 8.63, 7.65], [-3.45, 13.81, 8.58], [0.0, 1.72, 10.57], [-5.18, 6.9, 11.55], [3.44, 6.9, 13.51], [-5.19, 8.64, 14.45], [-5.16, 10.35, 16.43], [-3.31, 8.65, 17.29], [1.72, 5.17, 7.65], [0.0, 3.45, 8.58], [0.0, 5.17, 10.57], [-5.18, 10.36, 11.55], [-0.01, 3.45, 13.51], [1.71, 5.18, 14.48], [1.69, 6.87, 16.55], [-3.4, 11.94, 17.29], [1.72, 8.63, 7.65], [0.0, 6.9, 8.58], [0.0, 8.63, 10.57], [1.73, 6.9, 11.55], [0.01, 6.89, 13.49], [1.72, 8.61, 14.49], [-1.83, 3.5, 16.38], [-0.05, 1.82, 17.28], [-3.78, 11.38, 30.75], [-3.78, 12.85, 29.48], [-0.15, 3.49, 28.71], [1.79, 5.52, 28.2], [1.06, 3.86, 27.11], [-0.39, 4.96, 26.11], [-4.49, 11.18, 25.75], [-3.8, 12.83, 24.67], [-0.29, 3.45, 23.7], [1.7, 5.52, 23.22], [1.07, 3.7, 22.23], [-0.29, 4.94, 21.42], [-4.53, 11.13, 20.8], [-3.72, 12.77, 19.86], [-0.26, 3.44, 18.89], [-3.09, 8.62, 30.75], [-3.09, 10.08, 29.48], [-6.37, 7.63, 28.71], [-4.43, 9.67, 28.2], [-5.16, 8.01, 27.11], [0.3, 2.19, 26.11], [-3.8, 8.42, 25.75], [-3.11, 10.07, 24.67], [-6.53, 7.59, 23.63], [-4.44, 9.61, 23.31], [-5.14, 8.04, 22.15], [0.24, 2.18, 21.24], [-3.73, 8.38, 20.76], [-3.08, 10.19, 19.66], [0.16, 0.7, 19.01], [-2.4, 5.86, 30.75], [-2.39, 7.32, 29.48], [-2.23, 11.78, 28.71], [-3.74, 6.9, 28.2], [-4.47, 5.24, 27.11], [-5.92, 6.34, 26.11], [-3.11, 5.66, 25.75], [-2.42, 7.31, 24.67], [-2.4, 11.73, 23.64], [-3.81, 6.9, 23.29], [-4.46, 5.19, 22.23], [-5.81, 6.33, 21.22], [-3.05, 5.67, 20.91], [-2.45, 7.2, 19.64], [-2.02, 11.87, 18.91], [-1.71, 3.09, 30.75], [-1.7, 4.56, 29.48], [-1.54, 9.01, 28.71], [-3.05, 4.14, 28.2], [-0.33, 9.39, 27.11], [-1.78, 10.48, 26.11], [-2.42, 2.89, 25.75], [-1.73, 4.55, 24.67], [-1.7, 8.96, 23.69], [-3.12, 4.13, 23.39], [-0.4, 9.51, 22.27], [-1.74, 10.49, 21.17], [-2.48, 2.96, 20.92], [-1.93, 4.5, 19.62], [-1.64, 8.86, 18.84], [2.43, 7.24, 30.75], [-1.01, 1.8, 29.48], [-0.84, 6.25, 28.71], [1.1, 8.29, 28.2], [0.37, 6.63, 27.11], [-1.08, 7.72, 26.11], [1.72, 7.04, 25.75], [-1.03, 1.78, 24.67], [-1.0, 6.22, 23.67], [1.0, 8.25, 23.24], [0.29, 6.59, 22.16], [-0.98, 7.77, 21.34], [1.66, 7.0, 20.69], [-1.24, 1.85, 19.79], [-0.79, 6.16, 19.23]], "relaxed_positions_A": [[-1.73, 5.17, 7.65], [0.0, 10.35, 8.58], [-3.45, 5.17, 10.57], [-1.73, 3.45, 11.55], [0.01, 10.34, 13.49], [-1.73, 5.18, 14.47], [-1.68, 6.83, 16.45], [-0.08, 5.06, 17.5], [-1.73, 8.63, 7.65], [-3.45, 6.9, 8.58], [-3.45, 8.63, 10.57], [-1.73, 6.9, 11.55], [-3.45, 6.91, 13.5], [-1.7, 8.6, 14.45], [-1.63, 10.33, 16.32], [0.01, 8.75, 17.54], [-1.73, 12.08, 7.65], [-3.45, 10.35, 8.58], [-3.45, 12.08, 10.57], [-1.73, 10.36, 11.55], [-3.45, 10.36, 13.51], [-5.18, 5.2, 14.44], [-5.18, 7.01, 16.46], [-3.55, 5.2, 17.42], [-5.18, 8.63, 7.65], [-3.45, 13.81, 8.58], [0.0, 1.72, 10.57], [-5.18, 6.9, 11.55], [3.44, 6.9, 13.52], [-5.19, 8.63, 14.46], [-5.11, 10.34, 16.5], [-3.3, 8.64, 17.34], [1.72, 5.17, 7.65], [0.0, 3.45, 8.58], [0.0, 5.17, 10.57], [-5.18, 10.36, 11.55], [-0.0, 3.45, 13.52], [1.73, 5.18, 14.52], [1.69, 6.87, 16.59], [-3.34, 11.99, 17.34], [1.72, 8.63, 7.65], [0.0, 6.9, 8.58], [0.0, 8.63, 10.57], [1.73, 6.9, 11.55], [0.02, 6.89, 13.51], [1.73, 8.61, 14.51], [-1.83, 3.49, 16.41], [-0.02, 1.83, 17.32], [-3.8, 11.35, 30.81], [-3.79, 12.82, 29.54], [-0.16, 3.46, 28.77], [1.78, 5.49, 28.26], [1.05, 3.83, 27.16], [-0.4, 4.93, 26.17], [-4.5, 11.15, 25.81], [-3.81, 12.8, 24.73], [-0.28, 3.42, 23.78], [1.7, 5.52, 23.3], [1.09, 3.7, 22.31], [-0.25, 4.93, 21.46], [-4.47, 11.13, 20.94], [-3.73, 12.75, 19.92], [-0.31, 3.45, 18.97], [-3.1, 8.59, 30.81], [-3.1, 10.05, 29.54], [-6.38, 7.6, 28.77], [-4.44, 9.64, 28.26], [-5.17, 7.98, 27.16], [0.29, 2.16, 26.17], [-3.81, 8.39, 25.81], [-3.12, 10.04, 24.73], [-6.56, 7.54, 23.68], [-4.45, 9.49, 23.41], [-5.16, 8.02, 22.22], [0.25, 2.19, 21.3], [-3.76, 8.33, 20.85], [-3.12, 10.13, 19.75], [0.18, 0.7, 19.06], [-2.41, 5.82, 30.81], [-2.41, 7.29, 29.54], [-2.24, 11.75, 28.77], [-3.75, 6.87, 28.26], [-4.48, 5.21, 27.16], [-5.93, 6.31, 26.17], [-3.12, 5.63, 25.81], [-2.43, 7.28, 24.73], [-2.41, 11.7, 23.68], [-3.81, 6.85, 23.34], [-4.46, 5.12, 22.27], [-5.78, 6.28, 21.27], [-3.04, 5.65, 20.96], [-2.44, 7.2, 19.75], [-2.06, 11.77, 18.97], [-1.72, 3.06, 30.81], [-1.72, 4.53, 29.54], [-1.55, 8.98, 28.77], [-3.06, 4.11, 28.26], [-0.34, 9.36, 27.16], [-1.79, 10.45, 26.17], [-2.43, 2.86, 25.81], [-1.74, 4.51, 24.73], [-1.69, 8.93, 23.74], [-3.12, 4.13, 23.43], [-0.37, 9.43, 22.32], [-1.72, 10.44, 21.21], [-2.43, 2.94, 21.01], [-2.04, 4.48, 19.6], [-1.63, 8.88, 18.91], [2.42, 7.21, 30.81], [-1.02, 1.76, 29.54], [-0.86, 6.22, 28.77], [1.09, 8.25, 28.26], [0.35, 6.59, 27.16], [-1.1, 7.69, 26.17], [1.71, 7.01, 25.81], [-1.05, 1.75, 24.73], [-1.02, 6.2, 23.7], [1.04, 8.19, 23.32], [0.29, 6.58, 22.24], [-1.01, 7.73, 21.32], [1.63, 6.99, 20.74], [-1.23, 1.82, 19.86], [-0.81, 6.08, 19.24]], "largest_force_eV_per_A": 0.079}, "notes_on_the_results": {"warnings": ["Alone, the slab of NbAs has rearranged, moving an atom of Nb by 2.1 Å. Its bare levels are that slab's, and the work is measured against it.", "Alone, the slab of TaO₂ has rearranged, moving an atom of O by 1.3 Å. Its bare levels are that slab's, and the work is measured against it.", "The new slab is one more start, and not a search of the face's reconstructions, and the second joined cell is one more placing. A lower joined cell would have a higher work, and could have another line-up and dipole. The comparison with measurements had each search's own bare slabs and joined cell, so it doesn't test a work that is found this way."]}, "run_times": ["structure search with the learned potential PET-MAD and D3 (123 atoms): 308 s on 16 vCPUs (AMD EPYC).", "r²SCAN+rVV10 relaxation of a slab in our DFT code, 3 runs (48 to 123 atoms): 144 to 421 s each on 16 vCPUs (AMD EPYC).", "r²SCAN+rVV10 single point of a slab in our DFT code, 3 runs (48 to 123 atoms): 51 to 192 s each on 16 vCPUs (AMD EPYC).", "r²SCAN+rVV10 single point of a slab in our DFT code, 2 runs (123 atoms): 200 to 354 s each on 16 vCPUs (AMD EPYC, Intel Xeon).", "r²SCAN+rVV10 single point of a slab in our DFT code, 3 runs (48 to 75 atoms): 71 to 219 s each on 8 vCPUs (AMD EPYC, Intel Xeon).", "r²SCAN+rVV10 relaxation of a slab in our DFT code (48 atoms): 164 s on 8 vCPUs (Intel Xeon).", "search of a film's placings with the learned potential PET-MAD and D3 (123 atoms): 76 s on 16 vCPUs (AMD EPYC).", "r²SCAN+rVV10 relaxation of a slab in our DFT code (123 atoms): 156 s on 16 vCPUs (AMD EPYC)."]}